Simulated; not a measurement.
{"formula": "ErCoC2", "space_group": "Amm2", "property": "phonon-limited electrical resistivity", "method": {"name": "Harmonic phonons and their coupling to the electrons by linear response in r²SCAN, without spin–orbit coupling, and then the Boltzmann equation, whose result our own script scales to the converged plasma energy", "program": "our DFT code", "known_error": "In our tests it gave 0.35 to 1.6 times the measured resistivities of 37 compounds, and typically 0.85 times, but no crystal in those tests has 4f moments."}, "notes": ["The mesh of phonons stands for a supercell 11 Å wide. The electrons' smearing of 0.4 eV, with which the phonons were calculated, can hide a weak charge-density wave. For the sums over the Fermi surface, the phonons and their coupling were interpolated onto a much denser mesh.", "The resistivity that is given without an axis is the inverse of the conductivity's mean over directions, the mean free path is a mean too, and the plasma energy a root mean square.", "The mean free path isn't scaled to the converged plasma energy, and its convergence with the mesh for the Fermi surface wasn't checked. With an eighth of the points on the mesh for the Fermi surface, the resistivity comes out within 1%, and the wire's differs by under 1%. The full mesh's density of states is within 3% of the converged one. The phonons' own mesh wasn't refined. At q = (0, 0, 1), q = (0, 0.5, 0.5), q = (0.5, 0, 1) and q = (0.5, 0.5, 0.5) in the reciprocal axes of the cell that is given, where a distortion would double the primitive cell, the phonons are merely interpolated, so an instability there could be missed.", "The 4f moments of Er, which would scatter the carriers too, are left out.", "In our tests on 20 superconductors, λ in r²SCAN was typically 1.5 times the value inferred from experiment.", "The remaining notes are on the crystal's structure and ground state.", "Er is calculated as trivalent, with its 4f electrons held in the core, so their moment and levels are left out. Its PAW file is pslibrary's, regenerated with an added f projector that was set by agreement with VASP."], "structure": {"cell": {"a": 3.499, "b": 4.456, "c": 5.933}, "sites": [["Er", "2a", 0, 0, 0], ["Co", "2b", 0.5, 0, 0.3842], ["C", "4e", 0.5, 0.1544, 0.693]], "relaxed_in": "r²SCAN", "starting_structure": "a calculated one from the Materials Project"}, "values": {"resistivity_300K_microohm_cm": 53, "resistivity_by_axis_300K_microohm_cm": {"a": 41, "b": 72, "c": 56}, "resistivity_rise_300K_percent_per_K": 0.45, "resistivity_77K_microohm_cm": 4.7, "resistivity_of_8nm_wire_along_best_of_three_axes_300K_microohm_cm": 60, "current_weighted_mean_free_path_300K_nm": 5.2, "drude_lifetime_300K_fs": 18, "electronic_thermal_conductivity_by_wiedemann_franz_300K_W_per_m_K": 14, "plasma_energy_eV": 2.3, "plasma_energy_by_axis_eV": {"a": 2.5, "b": 2.0, "c": 2.1}, "root_mean_square_fermi_speed_1e6_m_per_s": 0.25, "states_of_both_spins_at_fermi_level_per_eV_per_atom": 0.36, "electron_phonon_coupling_lambda": 0.28, "transport_electron_phonon_coupling": 0.3, "phonon_energy_below_which_half_of_the_transport_coupling_lies_meV": 32, "phonon_energy_below_which_half_of_the_resistivity_at_77K_lies_meV": 16}, "ground_state": {"method": "r²SCAN", "program": "our DFT code", "energy_above_hull_meV_per_atom": 0, "magnetic_order_without_4f_moments": "none"}, "notes_on_the_results": {"notes": ["In μΩ cm, the resistivity is 1207 times the transport coupling, λ_tr, over the square of the plasma energy in eV, times 0.81 for how fully 300 K excites the phonons, and times 0.93 for the rest: the current favours the states that scatter least, and the bands change within kT of the Fermi level. The rise with temperature and the value at 77 K are by Ziman's formula, which at 77 K lay 10 to 80% above the full Boltzmann equation in our tests.", "The wire is a square one along a, the best of three directions at right angles, whose walls scatter every electron diffusely. Wires in other directions may differ: in our two tests on cubic metals, they gave up to 7% more in NiAl, and about twice as much in ReO₃."]}, "run_times": {"this_property": ["Our DFT code, r²SCAN single point (4 atoms, 180 k-points): 5 s on 4 vCPUs (Intel Xeon).", "Our DFT code, r²SCAN relaxation (4 atoms, 900 k-points, 4 steps): 24 s on 4 vCPUs (Intel Xeon).", "Our DFT code, r²SCAN relaxation (4 atoms, 4,500 k-points, 3 steps): 7 s on 16 vCPUs (AMD EPYC).", "Our DFT code, r²SCAN DFPT electron–phonon coupling with its ground state, Boltzmann resistivity and Eliashberg equations (4 atoms, 972 k-points, 36-point q-mesh, 18,432-point fine k- and q-mesh): 14 min on 60 vCPUs (Intel Xeon).", "Together these used 14 vCPU-hours."]}}